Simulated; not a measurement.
{"formula": "Sm3TiSb5", "space_group": "P6_3/mcm", "property": "orbital make-up of the electronic states", "method": {"name": "r²SCAN+rVV10, with Löwdin's projections of the states", "program": "our DFT code", "known_error": "In our tests on 61 crystals, our DFT code and VASP agreed within 0.05 eV on a centre and 1 point on a share nine times in ten, but another choice of orbitals often changes a share by 10 to 60% of itself, and typically moves a centre by 0.1 eV, or by 0.3 for an early metal's d and 0.7 for a metal's p."}, "notes": ["Our DFT code projects the states on free atoms' orbitals, made orthogonal by Löwdin's method, and our own script averages over energy, so counts and shares are approximate.", "A shell's centre is the mean energy of the middle 80% of its filled states, over all its element's atoms, and its marks are the means around their 10% and 90% points. Its count includes its share of the bonds, so a formally empty shell has one too.", "Energies are from the Fermi level, and states are counted down to −17 eV. A shell may have gaps between its marks, so its centre is a mean and needn't be a level. Weight in a distant band can pull a mark far out, and the centre too.", "Densities of states are of both spins, and are converged to about 5%, except beside narrow peaks and in dips. Those at the Fermi level are averaged over about 0.1 eV, so beside a steep edge they take in its tail.", "The rest of the states lies in shells that aren't named, such as most elements' outer s, or in no orbital, as between the atoms. Most metals' empty p shells aren't projected on, so their neighbours' counts and shares take in part of that weight.", "The d shell of Sm is wide enough to take in part of the neighbours' states, so its weight in the filled states and at the Fermi level can be too high.", "These states are calculated without spin–orbit coupling, which would split Sb 5p.", "The remaining notes are on the crystal's structure and ground state.", "Sm is calculated as trivalent, with its 4f electrons held in the core, so their moment and levels are left out. Its PAW file is pslibrary's, regenerated with an added f projector that was set by agreement with VASP.", "The ground state's values with spin–orbit coupling are our DFT code's without it, plus the changes that VASP finds in r²SCAN, since our DFT code can't add it with our PAW files that hold 4f electrons in the core."], "structure": {"cell": {"a": 9.327, "c": 6.162}, "sites": [["Sm", "6g", 0.3821, 0, 0.25], ["Ti", "2b", 0, 0, 0], ["Sb", "4d", "1/3", "2/3", 0], ["Sb", "6g", 0.7447, 0, 0.25]], "relaxed_in": "r²SCAN+rVV10", "starting_structure": "a measured one from the Crystallography Open Database"}, "values": {"filled_shells": {"Sm 5d": {"electrons_per_atom": 2.2, "centre_eV": null, "lower_mark_eV": null, "upper_mark_eV": -0.9}, "Ti 3d": {"electrons_per_atom": 2.9, "centre_eV": -1.96, "lower_mark_eV": -4.9, "upper_mark_eV": -0.5}, "Sb 5s": {"electrons_per_atom": 1.6, "centre_eV": -9.5, "lower_mark_eV": -10.7, "upper_mark_eV": -6.1}, "Sb 5p": {"electrons_per_atom": 3.6, "centre_eV": -2.78, "lower_mark_eV": -4.9, "upper_mark_eV": -0.9}}, "states_at_the_fermi_level_per_eV_per_atom": 0.35, "mean_states_per_eV_per_atom_in_ranges_from_the_fermi_level": {"−1.5 to 0 eV": 0.51, "−0.3 to 0 eV": 0.28, "0 to 0.3 eV": 0.32, "0 to 1.5 eV": 0.64}, "shares_at_the_fermi_level_percent": {"Sb 5p": 50, "Sm 5d": 25, "Ti 3d": 19, "Sb 5s": 2, "the rest": 4}, "states_at_the_fermi_level_per_eV_per_atom_of_its_element": {"Sm 5d": 0.26, "Ti 3d": 0.61, "Sb 5s": 0.011, "Sb 5p": 0.31}}, "ground_state": {"method": "r²SCAN+rVV10", "program": "our DFT code", "energy_above_hull_meV_per_atom": 44, "magnetic_order_without_4f_moments": "none"}, "notes_on_the_results": {"notes": ["Part of Sm 5d lies far down, among the s bands, which pull its lower mark down to −8.4 eV, and can pull its centre too, which comes out at −2.96 eV, so neither is given as a value.", "Within 1.5 eV of the Fermi level the density of states, per eV and atom and averaged over about 0.1 eV, is highest (1.05) at −1.45 eV. Within 1.5 eV of the Fermi level it is lowest (0.23) at +0.30 eV."]}, "run_times": {"this_property": ["Our DFT code, r²SCAN+rVV10 single point with density of states (18 atoms, 150 k-points, 704-point k-mesh for the density of states): 41 s on 16 vCPUs (AMD EPYC)."]}}